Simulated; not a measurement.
{"formula": "Ba2Ir3PtSn4", "space_group": "P-4m2", "property": "electric field gradients and quadrupole couplings", "method": {"name": "r²SCAN", "program": "dft", "known_error": "These runs use's own PAW data, which differ from the ground state's."}, "notes": ["The gradients are for atoms at rest. Vzz is the tensor's principal value of largest size. A coupling is the size of eQVzz/h, for the isotope's tabulated quadrupole moment Q (Stone, IAEA, INDC(NDS)-0833, 2021). A site's number counts its element's sites in the structure's order.", "Spin–orbit coupling is left out, which can move the gradients at and beside Ir, Pt and Sn. In our tests it moved some heavy elements' by next to nothing, and Bi's in Bi₂Se₃ by over half.", "We haven't compared a gradient at Pt with measurement, so the known error doesn't cover it."], "caution": "Some of these results are doubtful; see the notes after them.", "values": {"sites": {"Ba": {"Vzz_1e21_V_per_m2": 2.53, "asymmetry": 0.15, "isotope": "137Ba", "quadrupole_coupling_size_MHz": 14.4, "highest_NQR_line_MHz": 7.25}, "Ir1": {"Vzz_1e21_V_per_m2": 6.87, "asymmetry": 0.0, "Vzz_axis": "along c", "isotope": "191Ir", "quadrupole_coupling_size_MHz": 136, "highest_NQR_line_MHz": 67.8}, "Ir2": {"Vzz_1e21_V_per_m2": -9.18, "asymmetry": 0.02, "Vzz_axis": "along c (towards a neighbouring Sn)", "isotope": "191Ir", "quadrupole_coupling_size_MHz": 181, "highest_NQR_line_MHz": 90.6}, "Pt": {"Vzz_1e21_V_per_m2": 17.6, "asymmetry": 0.0}, "Sn1": {"Vzz_1e21_V_per_m2": -6.78, "asymmetry": 0.0}, "Sn2": {"Vzz_1e21_V_per_m2": -7.35, "asymmetry": 0.0}, "Sn3": {"Vzz_1e21_V_per_m2": -7.81, "asymmetry": 0.88}}}, "structure": {"cell": {"a": 4.697, "c": 10.707}, "sites": [["Ba", "2g", 0, 0.5, 0.2451], ["Ir", "1a", 0, 0, 0], ["Ir", "2g", 0, 0.5, 0.6257], ["Pt", "1b", 0.5, 0.5, 0], ["Sn", "1c", 0.5, 0.5, 0.5], ["Sn", "1d", 0, 0, 0.5], ["Sn", "2g", 0, 0.5, 0.8769]], "relaxed_in": "r²SCAN", "starting_structure": "a calculated one from the Alexandria database"}, "ground_state": {"method": "r²SCAN", "program": "dft", "energy_above_hull_meV_per_atom": 51, "magnetic_order": "none"}, "notes_on_the_results": {"notes": ["By Löwdin's projections in the DFT code, Ir1's d orbitals hold 8.24 electrons, and dxy + dx²−y² − (dxz + dyz)/2 − dz² is −0.20, with z along the axis of Vzz; Ir2's d orbitals hold 8.26 electrons, and dxy + dx²−y² − (dxz + dyz)/2 − dz² is −0.03, with z along the axis of Vzz. These counts move charge from anions to cations, so they compare only between sites with like neighbours, and to about 0.03 electron. A positive imbalance makes Vzz more positive, but uneven p orbitals, which aren't counted, often outweigh it.", "The gradient at Pt is what is left of large parts that cancel.", "The gradient at Ir1 and Ir2 is less sure than the known error says.", "At Ba, Pt, Sn1, Sn2 and Sn3, a coarser mesh of k-points may change the gradient by up to a quarter, or by 0.04 × 10²¹ V/m² where it is small.", "Where the asymmetry is near 1, Vzz's sign and axis say little."]}, "run_times": {"this_property": ["r²SCAN single point with electric field gradients (10 atoms, 1,620 k-points): 2.7 min on 4 vCPUs (Intel Xeon).", "r²SCAN single point with electric field gradients on a coarser k-mesh as a check (10 atoms, 768 k-points): 89 s on 4 vCPUs (Intel Xeon).", "r²SCAN single point (10 atoms, 384 k-points): 56 s on 4 vCPUs (AMD EPYC).", "Together these used 20 vCPU-minutes."]}}